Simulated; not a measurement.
{"formula": "VMoIr2", "space_group": "P4/mmm", "property": "electric field gradients and quadrupole couplings", "method": {"name": "r²SCAN", "program": "dft", "known_error": "These runs use's own PAW data, which differ from the ground state's."}, "notes": ["The gradients are for atoms at rest. Vzz is the tensor's principal value of largest size. A coupling is the size of eQVzz/h, for the isotope's tabulated quadrupole moment Q (Stone, IAEA, INDC(NDS)-0833, 2021).", "Spin–orbit coupling is left out, which can move the gradients at and beside Ir. In our tests it moved some heavy elements' by next to nothing, and Bi's in Bi₂Se₃ by over half."], "caution": "Some of these results are doubtful; see the notes after them.", "values": {"sites": {"V": {"Vzz_1e21_V_per_m2": 1.7, "asymmetry": 0.0, "isotope": "51V", "quadrupole_coupling_size_MHz": 2.14, "highest_NQR_line_MHz": 0.459}, "Mo": {"Vzz_1e21_V_per_m2": null}, "Ir": {"Vzz_1e21_V_per_m2": 5.1, "asymmetry": 0.62, "Vzz_axis": "along c", "isotope": "191Ir", "quadrupole_coupling_size_MHz": 101, "highest_NQR_line_MHz": 53.4}}}, "structure": {"cell": {"a": 3.865, "c": 3.806}, "sites": [["V", "1a", 0, 0, 0], ["Mo", "1c", 0.5, 0.5, 0], ["Ir", "2e", 0, 0.5, 0.5]], "relaxed_in": "r²SCAN", "starting_structure": "a calculated one from the Alexandria database"}, "ground_state": {"method": "r²SCAN", "program": "dft", "energy_above_hull_meV_per_atom": 53, "magnetic_order": "none"}, "notes_on_the_results": {"notes": ["In 10²¹ V/m², Vzz comes out as +0.09 (asymmetry 0.00) at Mo. That isn't given as a value, since it changes much with the k-points.", "By Löwdin's projections in the DFT code, Ir's d orbitals hold 7.89 electrons, and dxy + dx²−y² − (dxz + dyz)/2 − dz² is 0.00, with z along the axis of Vzz. These counts move charge from anions to cations, so they compare only between sites with like neighbours, and to about 0.03 electron. A positive imbalance makes Vzz more positive, but uneven p orbitals, which aren't counted, often outweigh it.", "The gradient at Ir is less sure than the known error says.", "At V, a coarser mesh of k-points may change the gradient by up to a quarter, or by 0.04 × 10²¹ V/m² where it is small."]}, "run_times": {"this_property": ["r²SCAN single point with electric field gradients (4 atoms, 17,640 k-points): 94 s on 4 vCPUs (Intel Xeon).", "r²SCAN single point with electric field gradients on a coarser k-mesh as a check (4 atoms, 6,750 k-points): 27 s on 4 vCPUs (Intel Xeon).", "r²SCAN single point (4 atoms, 3,456 k-points): 22 s on 4 vCPUs (AMD EPYC).", "Together these used 9.5 vCPU-minutes."]}}